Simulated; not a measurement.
{"formula": "BaCa2In6O12", "space_group": "P-6", "property": "spin–orbit splittings at the band edges", "method": {"name": "r²SCAN with spin–orbit coupling", "program": "dft", "known_error": "In our tests on 11 semiconductors with no atom heavier than tellurium, r²SCAN's split-off energies were typically 5% under the measured ones (in Carrier and Wei, arXiv:cond-mat/0403409), while its gaps are usually too narrow, and its spin splittings have had only one test against measurement (Sakano et al., arXiv:1205.3005)."}, "notes": ["The bands, and so the gap, were made self-consistent with spin–orbit coupling, with no atom moved.", "Coordinates of k are in the reciprocal axes of the conventional cell.", "The remaining notes are on the crystal's structure and ground state.", "The gap in r²SCAN is typically 20 to 30% too narrow, by our tests."], "structure": {"cell": {"a": 9.907, "c": 3.249}, "sites": [["Ba", "1a", 0, 0, 0], ["Ca", "1c", "1/3", "2/3", 0], ["Ca", "1f", "2/3", "1/3", 0.5], ["In", "3j", 0.005, 0.353, 0], ["In", "3k", 0.3525, 0.3483, 0.5], ["O", "3j", 0.1126, 0.8019, 0], ["O", "3j", 0.5316, 0.3975, 0], ["O", "3k", 0.1304, 0.5285, 0.5], ["O", "3k", 0.2859, 0.1017, 0.5]], "relaxed_in": "r²SCAN", "starting_structure": "a calculated one from the Alexandria database"}, "values": {"r²SCAN_gap_without_the_coupling_eV": 2.75, "r²SCAN_gap_with_the_coupling_eV": 2.75, "valence_top_at": "near k = (0, 0, 0.06)", "conduction_bottom_at": "Γ", "valence_spin_splitting_meV": 0, "conduction_spin_splitting_meV": 0, "conduction_spin_splitting_coefficient_α_eV_Å": "under 0.05"}, "ground_state": {"method": "r²SCAN", "program": "dft", "energy_above_hull_meV_per_atom": 0, "magnetic_order": "none"}, "notes_on_the_results": {"notes": ["Without the coupling, neither edge is a threefold level that lies clear of the other bands, so no split-off energy is given.", "Spins at the valence edge: the band's two branches lie within 1 meV of each other. The edge lies 0.108 Å⁻¹ from Γ, where time reversal makes them meet, and 16 meV higher than the band there. That is more than the splitting, so the edge has been moved by something else, and no linear coefficient describes it.", "Spins at the conduction edge: the band's two branches lie within 1 meV of each other. Near Γ they have no splitting that is linear in k, or one with a coefficient under 0.05 eV Å."]}, "run_times": {"this_property": ["r²SCAN+SOC single point with band energies (21 atoms, 63 k-points, with a search for the band edges over many further k-points): 51 s on 16 vCPUs (AMD EPYC)."]}}